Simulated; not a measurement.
{"formula": "La2AgZn5", "space_group": "Cmcm", "property": "electric field gradients and quadrupole couplings", "method": {"name": "r²SCAN", "program": "dft", "known_error": "In our tests on 74 crystals, 83 quadrupole couplings of various elements lay typically 10% from the measured ones, and within 25% four times in five, though small ones can be far off."}, "notes": ["The gradients are for atoms at rest. Vzz is the tensor's principal value of largest size. A coupling is the size of eQVzz/h, for the isotope's tabulated quadrupole moment Q (Stone, IAEA, INDC(NDS)-0833, 2021). A site's number counts its element's sites in the structure's order."], "caution": "Some of these results are doubtful; see the notes after them.", "values": {"sites": {"La1": {"Vzz_1e21_V_per_m2": 7.95, "asymmetry": 0.83, "Vzz_axis": "along c", "isotope": "139La", "quadrupole_coupling_size_MHz": 39.6, "highest_NQR_line_MHz": 7.86}, "La2": {"Vzz_1e21_V_per_m2": -8.05, "asymmetry": 0.29, "Vzz_axis": "along a", "isotope": "139La", "quadrupole_coupling_size_MHz": 40.1, "highest_NQR_line_MHz": 8.52}, "Ag": {"Vzz_1e21_V_per_m2": 13.9, "asymmetry": 0.43}, "Zn1": {"Vzz_1e21_V_per_m2": 3.36, "asymmetry": 0.67, "isotope": "67Zn", "quadrupole_coupling_size_MHz": 9.91, "highest_NQR_line_MHz": 2.77}, "Zn2": {"Vzz_1e21_V_per_m2": 3.97, "asymmetry": 0.47, "isotope": "67Zn", "quadrupole_coupling_size_MHz": 11.7, "highest_NQR_line_MHz": 3.38}, "Zn3": {"Vzz_1e21_V_per_m2": 3.45, "asymmetry": 0.27, "isotope": "67Zn", "quadrupole_coupling_size_MHz": 10.2, "highest_NQR_line_MHz": 3.01}}}, "structure": {"cell": {"a": 4.407, "b": 16.691, "c": 9.129}, "sites": [["La", "4a", 0, 0, 0], ["La", "4c", 0, 0.2024, 0.25], ["Ag", "4c", 0, 0.5554, 0.25], ["Zn", "4c", 0, 0.3979, 0.25], ["Zn", "8f", 0, 0.1838, 0.6107], ["Zn", "8f", 0, 0.3451, 0.5152]], "relaxed_in": "r²SCAN", "starting_structure": "a calculated one from the Alexandria database"}, "ground_state": {"method": "r²SCAN", "program": "dft", "energy_above_hull_meV_per_atom": 20, "magnetic_order": "none"}, "notes_on_the_results": {"notes": ["At Ag, Zn1, Zn2 and Zn3, a coarser mesh of k-points may change the gradient by up to a quarter, or by 0.04 × 10²¹ V/m² where it is small.", "Where the asymmetry is near 1, Vzz's sign and axis say little."]}, "run_times": {"this_property": ["r²SCAN single point with electric field gradients, 2 runs (16 atoms): 22 s (270 k-points) and 38 s (600 k-points) on 16 vCPUs (AMD EPYC)."]}}